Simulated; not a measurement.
{"formula": "AgAlSiS4", "space_group": "I-4", "property": "lattice thermal conductivity", "of": {"temperature_K": 300}, "method": {"name": "the phonons' Boltzmann equation with three-phonon, four-phonon and isotope scattering, and wave-like tunnelling between branches, on forces from r²SCAN", "program": "The DFT code, phono3py 4.13 and FourPhonon 1.3, with our own scripts for the force constants", "known_error": "In our test of r²SCAN near 300 K on 44 crystals that are bonded in three dimensions, it lay typically 13% above single crystals' measured values and 50% above polycrystals', and one in ten was off by a factor of 2."}, "notes": ["The crystal is taken as perfectly ordered, and any mixing of its elements on one kind of site, as in a solid solution, would usually lower the conductivity, and greatly if their masses differ widely.", "The conductivity is a mean over directions, for the perfect lattice as it is at 0 K, whether or not that survives to this temperature.", "The force constants were fitted to the forces in 206 randomly displaced supercells, with Born charges found by perturbation theory with r²SCAN.", "The strongest bonds set the cubic forces' share, which says little of a loosely held atom.", "The carriers' medians are weighted by the heat that each mode carries, and that of the free path needn't be the product of the other two. These medians follow whichever modes still carry the heat, so more scattering can raise them.", "Branches are counted from the lowest at each wavevector.", "The phonons' mesh has 1,694 wavevectors, and a listed mode's share of the heat is that of all its equivalent wavevectors together. The modes nearest Γ also stand for the longer waves that the mesh misses, so their shares, and those of the lowest frequencies, depend on the mesh. The four-phonon rates are sampled at random, so the lifetime and share of a mode that is scattered mostly that way can be far off.", "Tunnelling between branches is in the conductivity, and is left out of the shares of the heat and of the medians.", "Wavevectors q are in the reciprocal axes of the conventional cell.", "The remaining notes are on the crystal's structure and ground state.", "r²SCAN puts Cu's and Ag's filled d levels too high, so such a compound's gap is typically 0.6 to 1.1 eV too narrow, and can close."], "structure": {"cell": {"a": 5.732, "c": 9.427}, "sites": [["Ag", "2a", 0, 0, 0], ["Al", "2b", 0, 0, 0.5], ["Si", "2c", 0, 0.5, 0.25], ["S", "8g", 0.2057, 0.2527, 0.364]], "relaxed_in": "r²SCAN", "starting_structure": "a calculated one from the Alexandria database"}, "values": {"conductivity_W_per_m_K": 2.7, "conductivity_by_axis_W_per_m_K": {"a": 2.8, "b": 2.8, "c": 2.7}, "isotopically_pure_conductivity_W_per_m_K": 2.7, "conductivity_in_100_nm_grains_W_per_m_K": 1.5, "conductivity_by_axis_within_one_100_nm_grain_W_per_m_K": {"a": 1.4, "b": 1.4, "c": 1.6}, "frequency_below_which_heat_is_carried_in_100_nm_grains_cm-1": {"50%": 46, "90%": 233}, "percent_of_heat_by_the_lowest_three_branches_in_100_nm_grains": 58, "lattice_thermal_diffusivity_mm2_per_s": 1.7, "isochoric_heat_capacity_MJ_per_m3_K": 1.59, "heat_carriers": {"median_free_path_nm": 110, "median_speed_km_per_s": 2.3, "median_lifetime_ps": 41, "percent_of_heat_capacity_that_carries_half_the_heat": 0.3}, "frequency_below_which_heat_is_carried_cm-1": {"50%": 26, "90%": 124}, "percent_of_heat_by_frequency_cm-1": {"0 to 25": 46, "25 to 50": 29, "50 to 75": 2, "75 to 100": 7, "100 to 125": 6, "125 to 150": 2, "150 to 175": 1, "175 to 200": 0, "200 to 225": 1, "225 to 250": 1, "over 250": 5}, "percent_of_heat_by_branch": {"1": 38, "2": 20, "3": 19, "4": 6, "5": 4, "6": 5, "7 to 21": 8}, "modes_that_carry_the_most_heat": [{"branch": 1, "at": "q = (1/11, 0, 0)", "equivalent_wavevectors": 4, "frequency_cm-1": 12, "speed_km_per_s": 2.4, "lifetime_ps": 310, "percent_of_heat": 8.2}, {"branch": 3, "at": "q = (1/11, 0, 0)", "equivalent_wavevectors": 4, "frequency_cm-1": 24, "speed_km_per_s": 4.3, "lifetime_ps": 79, "percent_of_heat": 6.8}, {"branch": 3, "at": "q = (0, 0, 1/7)", "equivalent_wavevectors": 2, "frequency_cm-1": 23, "speed_km_per_s": 4.3, "lifetime_ps": 130, "percent_of_heat": 5.3}, {"branch": 1, "at": "q = (1/11, 0, 1/7)", "equivalent_wavevectors": 8, "frequency_cm-1": 14, "speed_km_per_s": 1.9, "lifetime_ps": 180, "percent_of_heat": 4.9}, {"branch": 2, "at": "q = (1/11, 0, 0)", "equivalent_wavevectors": 4, "frequency_cm-1": 15, "speed_km_per_s": 2.7, "lifetime_ps": 110, "percent_of_heat": 3.7}, {"branch": 2, "at": "q = (1/11, 0, 1/7)", "equivalent_wavevectors": 8, "frequency_cm-1": 21, "speed_km_per_s": 2.6, "lifetime_ps": 66, "percent_of_heat": 3.5}, {"branch": 1, "at": "q = (1/11, 1/11, 1/7)", "equivalent_wavevectors": 8, "frequency_cm-1": 18, "speed_km_per_s": 2.1, "lifetime_ps": 100, "percent_of_heat": 3.2}, {"branch": 1, "at": "q = (1/11, 1/11, 0)", "equivalent_wavevectors": 4, "frequency_cm-1": 19, "speed_km_per_s": 2.3, "lifetime_ps": 99, "percent_of_heat": 2.1}], "heat_capacity_weighted_anharmonic_linewidth_percent_of_frequency": 2.8, "cubic_forces_at_classical_thermal_displacements_percent_of_harmonic": 17, "four_phonon_percent_of_heat_carrying_phonons_scattering": 16, "tunnelling_percent_of_conductivity": 5}, "ground_state": {"method": "r²SCAN", "program": "dft", "energy_above_hull_meV_per_atom": 7, "magnetic_order": "none"}, "notes_on_the_results": {"notes": ["The conductivity would be 19% higher without four-phonon scattering, and unchanged in the relaxation-time approximation.", "Our own correction for the longest sound waves, which phono3py's mesh samples poorly, gives 17% of the conductivity.", "The grains' walls are taken to scatter every phonon. The conductivity in grains includes 0.13 W/(m K) of tunnelling, which was calculated again with the walls' scattering added to the modes' widths. The values by axis within one grain include tunnelling.", "Tunnelling isn't calculated again for the mean values without four-phonon scattering and with one isotope of each element, but is held at 0.12 W/(m K).", "By the fitted force constants, the lowest optical mode at Γ is 66 cm⁻¹, moving the atoms mostly perpendicular to c, with 45% of its kinetic energy on Ag and 44% on S; and the lowest mode of the waves that double the cell, at q = (1/2, 0, 1/2), is 43 cm⁻¹, with 67% of its kinetic energy on Ag and 24% on S. A mode can be low because its atoms are heavy, so these shares needn't show which atom is held most loosely.", "A separate calculation of its harmonic spectrum, by frozen waves, found no imaginary mode at its own wavevectors."]}, "run_times": {"this_property": ["Drawing of randomly displaced supercells: 1 s on 4 vCPUs (AMD EPYC).", "r²SCAN single point, 180 runs: from 6 s (21 atoms, 12 k-points) to 23 s (35 atoms, 9 k-points) on 4 vCPUs (AMD EPYC), summing to 37 min.", "r²SCAN single point, 30 runs: from 6 s to 10 s (both of those: 35 atoms, 12 k-points) on 16 vCPUs (AMD EPYC), summing to 4.2 min.", "r²SCAN DFPT permittivity and Born charges with their ground state (7 atoms, 4×4×4 k-mesh, further k-points of its own for the field's response): 19 s on 4 vCPUs (AMD EPYC).", "phono3py and FourPhonon, phonon Boltzmann transport with three-phonon scattering and randomly sampled four-phonon processes, after a fit of force constants to given forces (7 atoms, 1,694 three-phonon q-points): 5.5 min on 16 vCPUs (AMD EPYC).", "Together these used 5.1 vCPU-hours."]}}